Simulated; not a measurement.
{"formula": "NaIn2TiBr6", "space_group": "P-1", "property": "band gap", "method": {"name": "HSE06, without phonons or spin–orbit coupling", "program": "dft", "known_error": "In our tests on 44 magnetic insulators of 3d metals, HSE06 missed the measured gap, mostly an edge of absorption, by 0.7 eV on average, and was usually too wide."}, "notes": ["Whether the gap is direct is judged in the zone of the magnetic cell, which is twice as large as the crystal's primitive cell and folds its bands.", "HSE06 can hold up moments and open a false gap in a compound that is really a metal, as many with one d electron or a mixed valence are.", "HSE06 with spin–orbit coupling isn't set up here for magnets.", "Spin–orbit coupling, which is left out, may change this gap.", "The remaining notes are on the crystal's structure and ground state.", "r²SCAN+U+rVV10 can choose the wrong magnetic order, or give one to a crystal that really has none.", "A U can give moments to a compound with one d electron that really has none, as it does the metal SrVO₃, and VO₂, whose ions really pair.", "With a U, an order of the d orbitals can distort a crystal far more than it really does."], "caution": "The crystal's structure or ground state is in some doubt; see the notes after the results.", "structure": {"cell": {"a": 7.372, "b": 7.431, "c": 7.481, "alpha": 91.58, "beta": 116.88, "gamma": 119.38}, "sites": [["Na", "1a", 0, 0, 0], ["In", "2i", 0.4796, 0.2514, 0.7197], ["Ti", "1g", 0, 0.5, 0.5], ["Br", "2i", 0.0194, 0.8061, 0.3289], ["Br", "2i", 0.0658, 0.7118, 0.8198], ["Br", "2i", 0.4775, 0.6911, 0.6892]], "relaxed_in": "r²SCAN+U+rVV10 (U = 1.4 eV on Ti)", "starting_structure": "a calculated one from the Alexandria database"}, "values": {"band_gap_eV": 2.26, "gap_type": "indirect", "least_direct_gap_eV": 2.42, "band_gap_with_spin_orbit_eV": null, "sizes_of_the_largest_moments_within_atomic_spheres_μB": {"Ti": 0.86}}, "ground_state": {"method": "r²SCAN+U+rVV10", "program": "dft", "energy_above_hull_meV_per_atom": 23, "band_gap_eV": 1.47, "magnetic_order": "antiferromagnetic"}, "notes_on_the_results": {"notes": ["The remaining notes are on the crystal's structure and ground state.", "The crystal's relaxation began in space group R3 with 10 atoms in the primitive cell, and didn't keep that symmetry.", "The spins lie 7.4 Å or more apart and hardly couple, so they would be paramagnetic at all but the lowest temperatures."]}, "run_times": {"this_property": ["HSE06 single point with band energies (20 atoms, 18 k-points, bands at 8 k-points, spin-polarised): 57 s on 32 vCPUs (Intel Xeon)."]}}